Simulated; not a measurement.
{"formula": "CuF3", "space_group": "R-3c", "property": "relaxed structure and formation energy", "method": {"name": "r²SCAN", "program": "dft", "known_error": "On oxides and halides in our tests, it missed measured formation enthalpies by 0.07 eV per atom and volumes by 1% on average. Its competing phases and elements may have used any of our builds. Put on one zero, their energies agreed within 0.13 meV per atom in nine of ten, but about one magnetic run in fifty ended in another state."}, "notes": ["The hull is built from a list of measured and predicted phases of these elements, in the same method. Most of those were relaxed by a learned potential and then loosely by DFT, which in a few left the potential's cell as it was.", "In our tests the cohesive energies of 22 transition metals missed by 0.4 eV per atom on average, and a compound carries its elements' errors in proportion.", "The formation energy is relative to fcc Cu and F₂ molecules.", "r²SCAN can choose the wrong magnetic order, or give one to a crystal that really has none."], "caution": "Some of these results are doubtful; see the notes after them.", "values": {"formation_energy_eV_per_atom": -1.662, "energy_above_hull_meV_per_atom": 0, "cohesive_energy_eV_per_atom": 3.3, "band_gap_eV": 1.83, "gap_is_direct": false, "least_direct_gap_eV": 1.88, "density_g_per_cm3": 4.52, "volume_Å3_per_atom": 11.06, "magnetic_order": "antiferromagnetic", "kind_of_order_is_decided_in_this_method": true, "net_moment_μB_per_formula_unit": 0.0, "dimensions_of_bonding": 3, "is_polar": false, "nearest_neighbours_Å": {"Cu–F": 1.88}, "neighbours": {"Cu": "6 F at 1.88 Å [CuF₆ octahedron]", "F": "2 Cu at 1.88 Å (141° apart)"}, "shortest_distances_of_other_pairs_Å": {"Cu–Cu": 3.54}, "lowest_mixture_of_other_formulas": [{"formula": "Cu2F5", "space_group": "P-1", "share_of_atoms": 0.875, "formation_energy_eV_per_atom": -1.718, "structure_is_by_analogy": true}, {"formula": "F2", "space_group": "C2/c", "share_of_atoms": 0.125, "formation_energy_eV_per_atom": -0.048, "structure_is_from": "the Materials Project"}], "energy_above_that_mixture_meV_per_atom": -153}, "structure": {"cell": {"a": 4.855, "c": 13.008}, "sites": [["Cu", "6b", 0, 0, 0], ["F", "18e", 0.3713, 0, 0.25]], "relaxed_in": "r²SCAN", "before_relaxation": {"source": "a calculated one, made by putting other elements into a structure from the Materials Project or the Crystallography Open Database and relaxing it with the learned potential PET-OMat", "space_group": "R-3c", "cell": {"a": 5.089, "c": 13.178}, "sites": [["Cu", "6b", 0, 0, 0], ["F", "18e", 0.3961, 0, 0.25]]}}, "notes_on_the_results": {"notes": ["DFT reaches this structure both by itself and after a learned potential has taken the relaxation's first steps. No distortion of lower symmetry was looked for, except any that an order of spins or orbitals brings, so the crystal may be unstable against one.", "Through its 6 F, Cu shares corners with 6 Cu (Cu–F–Cu 141°).", "Another structure of this formula, one built by analogy with a form of AgF₃, in space group P6_322, lies 21 meV per atom above the crystal.", "The relaxed crystal is itself among the listed phases, one from our own calculations.", "The band gap is indirect, from the zone-boundary point k = (0.5, 0, 0.5) to a point near k = (0.08, 0.27, 0.9). The least direct gap lies at the zone-boundary point k = (0.5, 0, 0.5). Here k is in the reciprocal axes of the conventional cell.", "Without a U, the gap in r²SCAN of a compound with moments on an open d shell can be several times too narrow."]}, "run_times": {"relaxation_and_ground_state": ["The learned potential PET-MAD, first guess at the structure, which DFT may not use (8 atoms): 14 s on 4 vCPUs (Intel Xeon).", "r²SCAN single point, 10 runs: from 6 s (8 atoms, 108 k-points, spin-polarised) to 15 s (8 atoms, 8×8×8 k-mesh, spin-polarised) on 4 vCPUs, summing to 95 s.", "r²SCAN single point, 3 runs (16 atoms, 108 k-points, spin-polarised, light settings): 6 to 8 s each on 16 vCPUs (AMD EPYC), summing to 20 s.", "r²SCAN relaxation (8 atoms, 7×7×7 k-mesh, spin-polarised, 10 steps): 8 s on 16 vCPUs (AMD EPYC).", "r²SCAN relaxation, 4 runs (8 atoms, spin-polarised): from 6 s (6×6×6 k-mesh, 2 steps) to 10 s (100 k-points, 7 steps) on 4 vCPUs (AMD EPYC), summing to 32 s.", "r²SCAN single point with band energies, 2 runs (8 atoms, 432 k-points, spin-polarised): 6 s (bands at 149 k-points) and 6 s (bands at 53 k-points) on 16 vCPUs (AMD EPYC).", "r²SCAN single point with band energies (8 atoms, 432 k-points, bands at 30 k-points, spin-polarised): 11 s on 4 vCPUs (AMD EPYC).", "Together these used 21 vCPU-minutes."]}}